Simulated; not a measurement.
{"formula": "LaSnSb2", "space_group": "P4/mmm", "property": "optical response and colour of a metal", "method": {"name": "r²SCAN+rVV10", "program": "dft", "known_error": "In our tests on 21 metals, its reflectance near 633 nm missed the measured one by 4 percentage points in the median, but by 19 to 28 in copper, TiN and AuAl₂, and in an earlier test by 38 in VN."}, "notes": ["The spectrum is that of independent particles, without local fields or spin–orbit coupling. The free electrons' damping isn't calculated, but taken as 0.1 eV. The transitions between bands are smeared by 0.1 eV, and their lifetimes, which would smooth peaks and dips, are left out.", "A reflectance is a flat surface's at normal incidence, and the colour is that of its mirror reflection in daylight. They and ε are means over polarisations. The film is free-standing and has that mean ε, and the sunlight is AM1.5G. The sphere is far smaller than the wavelength, and a value for a range is a mean over photon energy.", "r²SCAN+rVV10 misplaces the f levels of La, so the transitions from or to them are unreliable.", "The lowest plasmon is taken as the first energy at which ε₁ rises through zero with an ε₂ under 2, or under 5 if that zero is sharp. The strongest peak of energy loss can lie far higher. Over 8 eV ε₁ often grazes zero, so the plasmon can be many eV wide, and another zero could have counted. Its energy hasn't been tested against measurement."], "values": {"unscreened_plasma_energy_of_free_electrons_eV": 6.9, "least_unscreened_plasma_energy_over_polarisations_eV": 6.07, "polarisation_of_plasmon_and_onset": "across c", "lowest_plasmon_eV": 14.2, "interband_onset_eV": null, "reflectance_percent": {"450 nm": 62, "550 nm": 62, "633 nm": 64, "650 nm": 65}, "permittivity_at_633_nm": {"ε1": -9.2, "ε2": 18}, "interband_ε2": {"0.5 eV": 91, "0.75 eV": 61, "1 eV": 36, "1.25 eV": 25, "1.5 eV": 20, "2 eV": 17, "3 eV": 14, "5 eV": 6.0}, "plasmonic_quality_−ε1/ε2_at_633_nm": 0.52, "colour_CIELAB": {"L*": 83, "a*": 0, "b*": 0, "C*": 0}, "sunlight_absorbed_by_an_opaque_piece_percent": 27, "daylight_through_a_10_nm_film_percent": 22, "width_of_hyperbolic_range_eV": 0.0, "absorption_of_a_small_sphere_in_water_um2_per_um3": {"400 to 700 nm": 15, "700 to 1350 nm": 3.3}, "mean_interband_ε2_from_800_to_2500_nm": 42}, "structure": {"cell": {"a": 5.028, "c": 4.406}, "sites": [["La", "1a", 0, 0, 0], ["Sn", "1c", 0.5, 0.5, 0], ["Sb", "2e", 0, 0.5, 0.5]], "relaxed_in": "r²SCAN+rVV10", "starting_structure": "a calculated one from the Alexandria database"}, "ground_state": {"method": "r²SCAN+rVV10", "program": "dft", "energy_above_hull_meV_per_atom": 107, "magnetic_order": "none"}, "notes_on_the_results": {"notes": ["The free electrons' plasma energy is 6.90 eV (7.3 across c and 6.1 along c). The plasmon is given for light polarised across c, where the crystal conducts best. With the transitions between bands, the lowest plasmon lies at 14.20 eV, where that polarisation's ε₁ rises through zero and ε₂, with the free electrons' part, is 0.30.", "For light polarised across c, the ε₂ of the transitions between bands is already over 1 at 0.3 eV, the lowest energy that is looked at, so no onset is given. A clear window, in which it stays under 1 just above the plasmon, is looked for only where the plasmon lies under 5 eV.", "At 633 nm, depending on the polarisation, it reflects 66% across c and 59% along c, a contrast of 7 points.", "The absorption of a small sphere of it in water has no strong, clear peak between 0.5 and 5 eV, but rises to 87 μm² per μm³ by 5 eV. The sphere's plasmon needs ε₁ near −3.5 and a small ε₂."]}, "run_times": {"this_property": ["r²SCAN+rVV10 single point with independent-particle optics (4 atoms, 504 k-points, 252-point k-mesh for the optics, 72 bands, k·p interpolation between the k-points): 1.7 min on 4 vCPUs (Intel Xeon)."]}}